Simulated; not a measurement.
{"formula": "NaAmS2", "space_group": "R-3m", "property": "plasma frequency and Fermi velocity", "method": {"name": "r²SCAN", "program": "The DFT code and BoltzTraP2 26.3.1", "known_error": "In our tests on 28 metals, its plasma frequencies missed the measured ones by 13% in the median and were mostly too high, most of all in the magnets Fe and FeSn, at 1.7 and 2.6 times the measured."}, "notes": ["BoltzTraP2 interpolated the bands from 663 irreducible k-points. The sums over the Fermi surface are at 300 K, without spin–orbit coupling. The plasma frequency is Drude's, unscreened. All electrons are taken to have one mean free path λ, which isn't calculated. Correlations that make electrons heavier are left out.", "In reality an actinide's 5f bands are much changed by spin–orbit coupling and by correlation, which are left out, so these figures are only a rough guide wherever those bands reach the Fermi level.", "These are the figures of the magnetic order that is given, and can change much with that order.", "The remaining notes are on the crystal's structure and ground state.", "Nearly all the compounds of Am from which the hull is built are copies of like elements' compounds, so a missing competing phase is likelier than usual.", "A partly filled 5f shell has several states in r²SCAN, and a calculation can end in one that is up to 0.1 eV per atom above the lowest, with another gap and another ranking of the magnetic orders. In our tests against measurement, r²SCAN bound trivalent americium too weakly, by about 0.8 eV for each Am atom, and tetravalent by 0.4. So it can make americium divalent where it really isn't.", "The ground state's moments on americium are the spins alone, without the orbital moments that spin–orbit coupling brings. In trivalent americium, the usual kind, the orbital moment cancels the spin, so americium may really have no moment.", "r²SCAN puts the filled 5f levels of americium too high and the empty ones too low, which can close a gap, and then makes its magnetic order unreliable.", "r²SCAN can give a metal moments that are too large, or that the real one lacks, and can choose the wrong order."], "values": {"plasma_frequency_eV": 1.64, "rms_fermi_velocity_1e5_m_per_s": 2.02, "resistivity_times_mean_free_path_1e-16_ohm_m2": 41.4, "lowest_plasma_frequency_eV": 0.81, "highest_plasma_frequency_eV": 1.92, "resistivity_times_mean_free_path_along_best_axis_1e-16_ohm_m2": 31.9, "resistivity_times_mean_free_path_along_worst_axis_1e-16_ohm_m2": 103, "spin_polarisation_of_current_percent": 100}, "structure": {"cell": {"a": 4.099, "c": 19.535}, "sites": [["Na", "3a", 0, 0, 0], ["Am", "3b", 0, 0, 0.5], ["S", "6c", 0, 0, 0.2431]], "relaxed_in": "r²SCAN", "starting_structure": "a guess, made by putting other elements into another crystal's structure, with its cell estimated from like compounds, by learned potentials and a fit to DFT's volumes"}, "ground_state": {"method": "r²SCAN", "program": "dft", "energy_above_hull_meV_per_atom": 0, "magnetic_order": "ferromagnetic"}, "notes_on_the_results": {"notes": ["The plasma frequency is 1.92 eV in the ab plane and 0.81 along c, with a root mean square of 1.64.", "The resistivity times λ is 31.9 × 10⁻¹⁶ Ω m² in the ab plane and 103 along c, with a harmonic mean of 41.4.", "The mean plasma frequency is 1.64 eV for the majority spin and 0.00 eV for the minority spin, which add in squares. In these sums the two spins have 0.59 and 0.00 states per eV and atom. With one relaxation time, the current's spin polarisation is 100%, in favour of the majority spin."]}, "run_times": {"this_property": ["r²SCAN single point with band energies, 5 runs (4 atoms, 2,704 k-points, spin-polarised): from 13 s (bands at 213 k-points) to 42 s (bands at 98 k-points) on 16 vCPUs, summing to 2.2 min.", "BoltzTraP2, band interpolation and Boltzmann transport, 3 runs (4 atoms, 3 bands): from 3 s (213 irreducible k-points) to 4 s (663 irreducible k-points) on 4 vCPUs, summing to 11 s.", "Together these used 36 vCPU-minutes."]}}